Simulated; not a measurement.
{"formula": "NaBiCl4", "space_group": "C2/c", "property": "relaxed structure and formation energy", "method": {"name": "r²SCAN+rVV10", "program": "dft"}, "notes": ["A learned potential took the relaxation's first steps, and DFT finished it. No distortion of lower symmetry was looked for, except any that an order of spins or orbitals brings, so the crystal may be unstable against one.", "The values with spin–orbit coupling rest on a further run, with no atom moved. All the others leave it out. In our tests on four compounds of Pb, formation energies lay 0.12 eV per atom below measured enthalpies on average without the coupling, and 0.03 below with it.", "The hull is built from a list of measured and predicted phases of these elements, in the same method. Most of those were relaxed by a learned potential and then loosely by DFT, which in a few left the potential's cell as it was.", "Without spin–orbit coupling, which lowers free atoms of Tl, Pb, Bi and Po, the cohesive energy is too high.", "A label such as Cl1 counts that element's sites, in the structure's order.", "The formation energy is relative to bcc Na, rhombohedral Bi and Cl₂ molecules.", "Without spin–orbit coupling, the gap in r²SCAN+rVV10 of a compound of Pb, Bi or Po can be far wider than the real one, as it is in PbTe and Bi₂Te₃.", "With spin–orbit coupling a gap in r²SCAN+rVV10 is usually too narrow, so it needn't be nearer the real one than the gap without."], "values": {"formation_energy_eV_per_atom": -1.514, "energy_above_hull_meV_per_atom": 24, "cohesive_energy_eV_per_atom": 3.0, "band_gap_eV": 4.26, "gap_is_direct": true, "least_direct_gap_eV": 4.26, "density_g_per_cm3": 3.49, "volume_Å3_per_atom": 29.67, "magnetic_order": "none", "formation_energy_with_spin_orbit_eV_per_atom": -1.442, "band_gap_with_spin_orbit_eV": 3.18, "least_direct_gap_with_spin_orbit_eV": 3.2, "dimensions_of_bonding": 3, "is_polar": false, "nearest_neighbours_Å": {"Bi–Cl": 2.59, "Na–Cl": 2.78}, "neighbours": {"Na": "6 Cl (2 at 2.78, 2 at 2.79 and 2 at 2.80 Å) [NaCl₆ octahedron, angles 83 to 95°]", "Bi": "6 Cl (2 at 2.59, 2 at 2.73 and 2 at 2.89 Å) [BiCl₆ octahedron, uneven bonds, angles 83 to 95°]", "Cl1": "1 Bi at 2.59 Å and 2 Na at 2.79 and 2.80 Å", "Cl2": "2 Bi at 2.73 and 2.89 Å and 1 Na at 2.78 Å"}, "shortest_distances_of_other_pairs_Å": {"Na–Bi": 3.91}, "lowest_mixture_of_other_formulas": [{"formula": "BiCl3", "space_group": "Cmc2_1", "share_of_atoms": 0.667, "formation_energy_eV_per_atom": -1.23, "structure_is_from": "our own calculations"}, {"formula": "NaCl", "space_group": "Fm-3m", "share_of_atoms": 0.333, "formation_energy_eV_per_atom": -2.147, "structure_is_from": "the Materials Project"}], "energy_above_that_mixture_meV_per_atom": 22}, "structure": {"cell": {"a": 7.642, "b": 16.182, "c": 6.998, "beta": 124.63}, "sites": [["Na", "4e", 0, 0.0623, 0.25], ["Bi", "4e", 0, 0.8209, 0.25], ["Cl", "8f", 0.2337, 0.0666, 0.7352], ["Cl", "8f", 0.2361, 0.187, 0.2228]], "relaxed_in": "r²SCAN+rVV10", "before_relaxation": {"source": "a calculated one from the Alexandria database", "space_group": "C2/c", "cell": {"a": 8.209, "b": 16.201, "c": 7.347, "beta": 121.85}, "sites": [["Na", "4e", 0, 0.0644, 0.25], ["Bi", "4e", 0, 0.8138, 0.25], ["Cl", "8f", 0.2027, 0.0717, 0.7104], ["Cl", "8f", 0.2193, 0.188, 0.1905]]}}, "notes_on_the_results": {"notes": ["Through its 6 Cl, Na shares edges with 2 Na and 3 Bi, and corners with 2 Bi. Through its 6 Cl, Bi shares edges with 3 Na and 2 Bi, and corners with 2 Na.", "The crystal lies 24 meV per atom above another structure of this formula, one from our own calculations in space group P-1. That structure has a formation energy of −1.537 eV per atom and 25.5 Å³ per atom, and is listed with 12 atoms in its primitive cell. On its own mesh of k-points, that structure's gap is 4.0 eV in r²SCAN+rVV10.", "No moments survive from a start with parallel spins.", "The band gap is direct, at a point near k = (0.2, 1, −0.2). Here k is in the reciprocal axes of the conventional cell."], "on_the_method": {"known_error": "On compounds with a large volume per atom in our tests, it missed measured formation enthalpies by 0.06 eV per atom and volumes by 1.7% on average. Its competing phases and elements may have used any of our builds. Put on one zero, their energies agreed within 0.13 meV per atom in nine of ten, but about one magnetic run in fifty ended in another state."}}, "run_times": {"relaxation_and_ground_state": ["The learned potential PET-MAD, first guess at the structure, which DFT may not use (12 atoms): 11 s on 4 vCPUs (Intel Xeon).", "r²SCAN+rVV10 single point, 2 runs (12 atoms): 13 s (20 k-points) and 21 s (36 k-points, spin-polarised) on 4 vCPUs (Intel Xeon).", "r²SCAN+rVV10 single point (12 atoms, 120 k-points): 8 s on 16 vCPUs (Intel Xeon).", "r²SCAN+rVV10 relaxation, 2 runs (12 atoms, 36 k-points): 9 s (2 steps) and 11 s (8 steps) on 16 vCPUs (Intel Xeon).", "r²SCAN+rVV10 single point with band energies, 2 runs (12 atoms, 36 k-points): 8 s (bands at 38 k-points) and 9 s (bands at 73 k-points) on 16 vCPUs (Intel Xeon).", "r²SCAN+rVV10 single point with band energies, 2 runs (12 atoms, 36 k-points, bands at 15 k-points): 19 to 22 s each on 4 vCPUs (Intel Xeon).", "r²SCAN+rVV10+SOC single point with band energies, 2 runs (12 atoms, 20 k-points): 13 s (with a search for the band edges over many further k-points) and 14 s (bands at 12 k-points) on 16 vCPUs (Intel Xeon).", "Together these used 25 vCPU-minutes."]}}